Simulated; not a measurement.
{"formula": "CdSc2Se4", "space_group": "Fd-3m", "property": "refractive index and optical absorption", "method": {"name": "r²SCAN+rVV10 by independent particles, moved to HSE06's gap, without excitons, local fields, phonons or spin–orbit coupling", "program": "dft", "known_error": "In our tests on 54 crystals with direct gaps over 1.2 eV, it missed the refractive index measured below the gap by 3% on average, while Abbe numbers were about a quarter too high, and absorption near the edge was often only half the measured."}, "notes": ["The onsets share the error of HSE06's gap. In our tests on 150 semiconductors to which it gave 1 to 4 eV, HSE06 missed the measured gap by 0.3 eV on average, and was up to about 1 eV too narrow in ionic ones."], "caution": "Some of these results are doubtful; see the notes after them.", "structure": {"origin_choice": 2, "cell": {"a": 11.229}, "sites": [["Cd", "8a", 0.125, 0.125, 0.125], ["Sc", "16d", 0.5, 0.5, 0.5], ["Se", "32e", 0.2596, 0.2596, 0.2596]], "relaxed_in": "r²SCAN+rVV10", "starting_structure": "a calculated one from the Materials Project"}, "values": {"refractive_index_at_long_wavelengths": 2.69, "electronic_permittivity": 7.24, "refractive_index_at_589_nm": 2.97, "abbe_number": null, "onset_of_direct_absorption_at_1_per_μm_eV": 1.47, "onset_above_band_gap_eV": 0.12, "onset_of_direct_absorption_at_10_per_μm_eV": 2.95, "direct_absorption_at_589_nm_per_μm": 1.0, "efficiency_of_an_ideal_solar_cell_0.5_μm_thick_by_direct_absorption_percent": 24.2}, "ground_state": {"method": "r²SCAN+rVV10", "program": "dft", "energy_above_hull_meV_per_atom": 0, "magnetic_order": "none"}, "notes_on_the_results": {"notes": ["Every transition is moved up by 0.50 eV, which makes the least direct gap 1.35 eV, as in HSE06. That is also its band gap.", "The transition across r²SCAN+rVV10's least direct gap, at Γ, is allowed: its Kane energy 2|p|²/m is 1.32 eV, as a mean over polarisations. That is summed over the 3 transitions within about 0.03 eV of the lowest.", "Up to 8 eV, the mean ε₂, smoothed, has peaks of 12 at 3.4 eV and 10 at 5.6 eV.", "Light of 589 nm lies above the direct gap, so the index there is the real part of a complex one, which we haven't tested and which can change fast with the wavelength. The index rises by 0.3096 from 656 to 486 nm, for an Abbe number of 6.4, which doesn't count, since the crystal absorbs at or near those wavelengths.", "Sunlight (AM1.5G) offers 34.5 mA/cm² above the band gap of 1.35 eV, of which a film 500 nm thick on a mirror, with no reflection at its front, absorbs 25.0. With only the radiative loss of a perfect absorber with that gap, a film's efficiency would be 24.2%.", "Spin–orbit coupling, which is left out, narrows the least direct gap by 0.15 eV, and may move the onsets by as much. The absorption at 589 nm could then be much stronger.", "The remaining notes are on the crystal's structure and ground state.", "At its size, the gap in r²SCAN+rVV10 is typically 20 to 40% too narrow, by our tests, and can be under half the real one."]}, "run_times": {"this_property": ["HSE06 single point (14 atoms, 4×4×4 k-mesh): 27 s on 16 vCPUs (AMD EPYC).", "r²SCAN+rVV10 single point with independent-particle optics, 2 runs (14 atoms, 5×5×5 k-mesh): 29 s (1 k-point for the optics, 42 empty bands) and 5.0 min (85 empty bands) on 4 vCPUs (AMD EPYC).", "Together these used 29 vCPU-minutes."]}}